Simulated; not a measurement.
{"formula": "Ag2Nb4O11", "space_group": "R3c", "property": "Bader charges", "method": {"name": "r²SCAN, with Bader's analysis of the density", "program": "our DFT code", "known_error": "In our tests on over 100 crystals, our DFT code's and VASP's mean charges of an element differed by 0.01 e in the median, and by about 0.3 e at most, in perchlorates, where our DFT code's match a calculation with all the electrons."}, "notes": ["A Bader charge is not an oxidation state: in a salt it's usually smaller, and in an alloy it also counts how the atoms share the space.", "Our own script averages the atoms' charges, and gives any maximum of the density on a bond between two like atoms of a non-metal or metalloid to those atoms.", "The remaining notes are on the crystal's structure and ground state.", "A measured crystal that otherwise matches it is reported with a distortion to a lower symmetry, which the calculated one lacks.", "r²SCAN puts Cu's and Ag's filled d levels too high, so such a compound's gap is typically 0.8 to 1.5 eV too narrow, and can close."], "values": {"mean_charges_e": {"Ag": 0.75, "Nb": 2.9, "O": -1.19}, "mean_basin_volumes_Å3": {"Ag": 18.9, "Nb": 8.8, "O": 12.2}}, "structure": {"cell": {"a": 6.208, "c": 37.245}, "sites": [["Ag", "6a", 0, 0, 0], ["Ag", "6a", 0, 0, 0.1585], ["Nb", "6a", 0, 0, 0.3272], ["Nb", "18b", 0.0038, 0.3663, 0.0795], ["O", "6a", 0, 0, 0.2405], ["O", "6a", 0, 0, 0.4263], ["O", "18b", 0.0356, 0.2772, 0.3634], ["O", "18b", 0.0833, 0.3878, 0.4685], ["O", "18b", 0.0856, 0.4176, 0.2484]], "relaxed_in": "r²SCAN", "starting_structure": "a calculated one from the Materials Project"}, "ground_state": {"method": "r²SCAN", "program": "our DFT code", "energy_above_hull_meV_per_atom": 5, "magnetic_order": "none"}, "run_times": {"this_property": ["Our DFT code, r²SCAN single point with Bader charges (34 atoms, 100 k-points): 21 s on 16 vCPUs (AMD EPYC)."]}}